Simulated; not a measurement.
{"formula": "In5GaBi2", "space_group": "Pbam", "property": "orbital make-up of the electronic states", "method": {"name": "r²SCAN+rVV10, with Löwdin's projections of the states", "program": "our DFT code", "known_error": "In our tests on 61 crystals, our DFT code and VASP agreed within 0.05 eV on a centre and 1 point on a share nine times in ten, but another choice of orbitals often changes a share by 10 to 60% of itself, and typically moves a centre by 0.1 eV, or by 0.3 for an early metal's d and 0.7 for a metal's p."}, "notes": ["Our DFT code projects the states on free atoms' orbitals, made orthogonal by Löwdin's method, and our own script averages over energy, so counts and shares are approximate.", "A shell's centre is the mean energy of the middle 80% of its filled states, over all its element's atoms, and its marks are the means around their 10% and 90% points. Its count includes its share of the bonds, so a formally empty shell has one too.", "Energies are from the Fermi level, and states are counted down to −17 eV. A shell may have gaps between its marks, so its centre is a mean and needn't be a level. Weight in a distant band can pull a mark far out, and the centre too.", "Densities of states are of both spins, and are converged to about 5%, except beside narrow peaks and in dips. Those at the Fermi level are averaged over about 0.1 eV, so beside a steep edge they take in its tail.", "The rest of the states lies in shells that aren't named, such as most elements' outer s, or in no orbital, as between the atoms.", "These states are calculated without spin–orbit coupling, which would split Bi 6p and In 5p."], "values": {"filled_shells": {"In 5s": {"electrons_per_atom": 1.4, "centre_eV": -4.49, "lower_mark_eV": -7.8, "upper_mark_eV": -1.0}, "In 5p": {"electrons_per_atom": 1.6, "centre_eV": -3.69, "lower_mark_eV": null, "upper_mark_eV": -0.6}, "Ga 4s": {"electrons_per_atom": 1.4, "centre_eV": -5.26, "lower_mark_eV": -8.9, "upper_mark_eV": -1.2}, "Ga 4p": {"electrons_per_atom": 1.8, "centre_eV": null, "lower_mark_eV": null, "upper_mark_eV": -0.7}, "Bi 6s": {"electrons_per_atom": 1.8, "centre_eV": -10.65, "lower_mark_eV": -12.4, "upper_mark_eV": -4.3}, "Bi 6p": {"electrons_per_atom": 2.9, "centre_eV": -3.0, "lower_mark_eV": -7.0, "upper_mark_eV": -0.6}}, "states_at_the_fermi_level_per_eV_per_atom": 0.47, "mean_states_per_eV_per_atom_in_ranges_from_the_fermi_level": {"−1.5 to 0 eV": 0.46, "−0.3 to 0 eV": 0.42, "0 to 0.3 eV": 0.46, "0 to 1.5 eV": 0.48}, "shares_at_the_fermi_level_percent": {"In 5p": 40, "Bi 6p": 26, "In 5s": 18, "Ga 4p": 7, "Ga 4s": 4, "Bi 6s": 2, "the rest": 3}, "states_at_the_fermi_level_per_eV_per_atom_of_its_element": {"In 5s": 0.14, "In 5p": 0.29, "Ga 4s": 0.13, "Ga 4p": 0.27, "Bi 6s": 0.046, "Bi 6p": 0.49}}, "structure": {"cell": {"a": 8.739, "b": 14.333, "c": 3.401}, "sites": [["In", "2a", 0, 0, 0], ["In", "4g", 0.019, 0.2261, 0], ["In", "4h", 0.2039, 0.6252, 0.5], ["Ga", "2c", 0, 0.5, 0], ["Bi", "4h", 0.2263, 0.3832, 0.5]], "relaxed_in": "r²SCAN+rVV10", "starting_structure": "a calculated one from the Alexandria database"}, "ground_state": {"method": "r²SCAN+rVV10", "program": "our DFT code", "energy_above_hull_meV_per_atom": 89, "magnetic_order": "none"}, "notes_on_the_results": {"notes": ["Part of Ga 4p lies far down, among the s bands, which pull its lower mark down to −10.6 eV, and can pull its centre too, which comes out at −4.00 eV, so neither is given as a value.", "Part of In 5p lies far down, among the s bands, which pull its lower mark down to −9.3 eV, so that isn't given as a value.", "Within 1.5 eV of the Fermi level the density of states, per eV and atom and averaged over about 0.1 eV, is highest (0.53) at −1.45 eV. Within 1.5 eV of the Fermi level it is lowest (0.41) at −0.20 eV."]}, "run_times": {"this_property": ["Our DFT code, r²SCAN+rVV10 single point with density of states (16 atoms, 120 k-points, 760-point k-mesh for the density of states): 1.9 min on 16 vCPUs (Intel Xeon)."]}}